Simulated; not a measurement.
{"material": "amorphous SiO₂/largely crystalline HfO₂ with an oxide layer of 75% Ba and 25% Gd", "family": "dipole layers between amorphous silica and largely crystalline hafnia", "design": {"dopant": "Gd", "codopant": "Ba", "share": 75}, "added_cations_1e14_per_cm2": {"Ba": 5.44, "Gd": 1.81}, "method": "Learned potentials made this structure. NEP89 quenched the two films, and PET-MAD relaxed them, and then, with every mass set to 25 u, melted the middle of the stack at 5000 K, held it at 3200 K for 4.5 ps, cooled it to 1400 K in 9 ps and then to 100 K, and relaxed it. r²SCAN in VASP at 420 eV (PAW, Γ point, dipole correction) then relaxed it for up to 12 steps, towards 0.12 eV/Å. Atoms tagged 0 stayed where the potentials put them, and those tagged 2 moved as one body. A threshold shift is the vacuum step of a blank, which is the same stack with a layer of HfO₂, less this stack's. The learned potential is poor for open 4f shells, so it melted Y in place of Gd, and only the DFT relaxation tells the two apart. There Gd is trivalent, with its 4f electrons held in the core, so their levels are left out of the gap. Our DFT code has no PAW file of Eu, Gd or Yb with 4f in the core, so VASP calculated these cells. The undoped ones are our DFT code's.", "check_against_measurements": "This method missed its check: for six elements, differences between mean shifts were 0.32 V off, where 0.25 was allowed and predicting no change gives 0.44. That supports a large change's direction, and not its size. The other quantities are unchecked. No measured shift was compared for Ba. Measured with Gd alone, in other stacks: about −0.35 V from a cap of unknown dose, though +0.11 V without the gate's silicon overlayer (Caraveo-Frescas et al., Applied Physics Letters, 2012).", "limits": "There is no silicon channel, gate metal or fixed charge, and the layer was put at the interface by hand. The potentials have no explicit long-range electrostatics. PET-MAD's energies favour large dipoles more than r²SCAN's do, so it probably exaggerates differences between layers. The slab's free faces can set its gap. The melt's height is fixed by an assumed volume for each oxide, which the added thickness mostly repeats.", "note": "This is one small glass. Its step scatters from glass to glass by 0.6 to 1.2 V, depending on the layer, so only the mean of many is a prediction. A state's shares are of its weight inside VASP's PAW spheres, and another division would give other shares.", "zero_of_the_shifts": "The blank only adds HfO₂ to HfO₂, which should shift nothing, yet its vacuum step lies 0.26 ± 0.05 V from that of the stack with no layer, for an unknown cause. So the zero of these shifts is unsure by about that much, and those from the blank were mostly more negative than the measured ones.", "threshold_shift_of_all_cells_V": {"mean": -1.005, "standard_error": 0.079, "cells": 126, "mean_from_the_stack_with_no_layer": -0.74}, "r2SCAN": {"vacuum_step_hafnia_less_silica_eV": -0.25, "slab_gap_eV": 4.402, "highest_filled_state_shares": {"O": 0.95, "Si": 0.0, "Hf": 0.05, "Ba": 0.0, "Gd": 0.0}, "lowest_empty_state_shares": {"O": 0.3, "Si": 0.09, "Hf": 0.48, "Ba": 0.05, "Gd": 0.08}, "threshold_shift_V": -1.116, "largest_force_left_eV_per_angstrom": 0.596, "dopants": {"Ba": {"effective_coordination_number": 6.14, "oxygen_bond_angstrom": 2.735, "share_of_its_oxygens_on_Si": 0.56, "share_of_its_oxygens_on_Hf": 0.47}, "Gd": {"effective_coordination_number": 4.51, "oxygen_bond_angstrom": 2.213, "share_of_its_oxygens_on_Si": 0.4, "share_of_its_oxygens_on_Hf": 0.7}}, "Si_O_Si_bridges": 44, "oxygens_on_one_Si": 9, "O_O_bonds": 0}, "structure_from_the_learned_potentials": {"cell_angstrom": [10.5, 10.5, 30.0], "elements": "O O O O O Si Si O Si Si Si Si O O O O O O Si O O O Si O Si Si O Si Si O O O O O O Si O O O O Si O O O O Si Si Si O O O Si Si Si O O O O O O O Si O O O Si O O Si Si O O Hf O O O Hf Hf O O O O Hf O O Hf O O Hf O Hf O O O Hf O O O O O Hf Hf O O O O O O O Hf O O O O O O O Hf Hf Hf Hf O O O O O Hf O O Hf Hf O O Hf Hf O O Hf Hf O Hf Hf O O O O Ba O Ba Gd O Ba O Ba Ba O Gd O Ba O O", "tags": "00011101110100101100001110110011101000110001010010101100001001111000111112211211212111211122221112222112222221121112112221112222221211211211122111111111111111111", "positions_angstrom": [[0.65, 7.372, 8.822], [7.923, 1.244, 9.05], [8.606, 9.774, 6.037], [1.335, 3.445, 13.289], [2.868, 10.277, 11.213], [7.967, 6.628, 10.142], [7.054, 9.508, 6.48], [6.867, 6.396, 11.267], [8.26, 2.768, 9.347], [5.282, 6.976, 11.922], [3.577, 5.791, 7.412], [3.368, 0.295, 12.69], [9.646, 9.429, 8.345], [1.666, 3.479, 5.485], [8.907, 7.954, 10.356], [0.365, 2.667, 7.584], [0.028, 5.267, 14.573], [1.92, 6.263, 11.213], [6.63, 6.561, 7.215], [2.725, 1.775, 7.107], [2.504, 6.864, 6.813], [7.392, 6.573, 8.66], [2.085, 2.751, 12.044], [1.103, 1.578, 11.456], [8.686, 4.085, 11.192], [6.426, 0.661, 8.788], [5.837, 0.414, 10.296], [7.739, 0.367, 13.824], [10.016, 9.482, 6.777], [9.395, 3.806, 5.713], [9.567, 2.985, 10.317], [9.091, 5.493, 10.493], [5.598, 8.432, 11.14], [0.58, 0.2, 6.594], [8.502, 4.19, 12.746], [1.262, 1.297, 7.597], [8.175, 3.65, 8.026], [7.003, 2.709, 5.786], [7.26, 3.495, 10.478], [4.481, 5.728, 11.052], [0.353, 3.848, 6.437], [1.536, 0.612, 9.025], [5.041, 6.431, 7.504], [3.412, 1.959, 12.611], [3.737, 4.37, 6.667], [2.276, 6.943, 12.67], [5.783, 1.675, 6.096], [3.136, 2.977, 6.102], [7.333, 10.247, 15.316], [4.432, 2.27, 5.368], [2.539, 10.233, 13.912], [7.929, 3.869, 6.439], [3.003, 5.329, 10.463], [1.458, 0.239, 10.574], [6.676, 9.743, 8.053], [6.801, 7.912, 6.31], [5.627, 1.62, 7.73], [6.175, 0.134, 5.654], [5.819, 6.594, 13.43], [0.434, 5.36, 7.054], [0.163, 8.031, 6.36], [10.206, 8.516, 9.553], [0.434, 9.48, 10.657], [9.363, 0.415, 13.764], [1.004, 7.785, 13.131], [0.928, 6.899, 7.266], [2.892, 5.455, 8.844], [7.207, 5.324, 6.328], [5.952, 9.914, 11.603], [1.523, 4.67, 14.451], [2.678, 3.781, 10.931], [2.572, 5.723, 13.759], [2.285, 10.33, 17.286], [1.548, 0.128, 22.619], [10.293, 8.233, 24.629], [2.289, 9.502, 19.273], [8.83, 9.349, 16.884], [3.296, 1.544, 23.102], [3.751, 0.817, 16.418], [10.336, 1.578, 20.811], [6.797, 0.175, 24.573], [9.456, 8.274, 15.342], [10.294, 6.793, 23.105], [7.058, 1.823, 13.837], [6.34, 3.102, 16.853], [10.171, 2.471, 18.685], [5.044, 7.908, 22.815], [6.98, 8.716, 17.383], [1.485, 0.37, 20.479], [4.86, 6.409, 18.69], [5.045, 9.381, 24.204], [8.556, 5.379, 22.619], [3.295, 0.175, 24.575], [8.542, 7.905, 22.817], [5.046, 0.213, 20.394], [3.304, 1.118, 20.956], [9.264, 3.476, 17.242], [6.791, 8.234, 24.632], [5.044, 2.659, 22.812], [6.796, 5.424, 24.574], [5.045, 4.13, 24.202], [1.614, 5.334, 20.463], [6.558, 6.648, 20.891], [10.298, 5.424, 24.579], [3.295, 5.426, 24.577], [3.296, 8.235, 24.629], [8.556, 0.128, 22.619], [1.547, 5.378, 22.62], [10.297, 0.173, 24.577], [9.493, 8.006, 20.088], [0.606, 4.073, 19.281], [8.545, 2.656, 22.817], [3.28, 6.749, 20.942], [1.479, 1.353, 18.59], [0.57, 10.247, 16.336], [1.544, 7.906, 22.818], [5.849, 3.915, 19.571], [3.302, 7.736, 18.959], [3.293, 6.795, 23.104], [6.792, 6.795, 23.105], [1.545, 9.38, 24.204], [4.974, 8.849, 19.681], [10.33, 9.614, 20.657], [3.166, 8.492, 17.057], [5.05, 0.132, 22.618], [10.297, 2.984, 24.626], [8.545, 9.379, 24.204], [6.793, 2.985, 24.628], [1.548, 2.656, 22.815], [1.547, 4.13, 24.204], [8.538, 0.514, 20.333], [3.297, 2.984, 24.628], [7.763, 9.029, 20.061], [4.944, 5.316, 20.551], [6.794, 1.546, 23.103], [10.432, 6.542, 20.986], [9.026, 0.45, 18.302], [8.548, 4.13, 24.203], [6.564, 7.551, 19.013], [6.754, 1.07, 21.013], [7.381, 3.919, 18.34], [10.296, 1.543, 23.102], [5.046, 5.38, 22.618], [3.245, 4.2, 20.343], [8.362, 2.596, 19.559], [2.007, 4.118, 15.864], [3.535, 3.314, 17.901], [9.751, 8.111, 18.176], [9.416, 2.847, 14.735], [5.905, 1.013, 16.698], [5.228, 1.068, 18.689], [8.862, 6.823, 13.29], [7.33, 9.941, 12.491], [10.466, 5.872, 17.1], [4.785, 8.372, 14.984], [3.723, 7.67, 12.563], [0.472, 9.558, 14.272], [1.818, 6.443, 18.795], [5.756, 3.734, 12.766], [7.732, 5.932, 18.395], [4.929, 10.389, 12.796]]}, "structure_after_r2SCAN": {"cell_angstrom": [10.5, 10.5, 30.0], "elements": "O O O O O Si Si O Si Si Si Si O O O O O O Si O O O Si O Si Si O Si Si O O O O O O Si O O O O Si O O O O Si Si Si O O O Si Si Si O O O O O O O Si O O O Si O O Si Si O O Hf O O O Hf Hf O O O O Hf O O Hf O O Hf O Hf O O O Hf O O O O O Hf Hf O O O O O O O Hf O O O O O O O Hf Hf Hf Hf O O O O O Hf O O Hf Hf O O Hf Hf O O Hf Hf O Hf Hf O O O O Ba O Ba Gd O Ba O Ba Ba O Gd O Ba O O", "tags": "00011101110100101100001110110011101000110001010010101100001001111000111112211211212111211122221112222112222221121112112221112222221211211211122111111111111111111", "positions_angstrom": [[0.65, 7.372, 8.822], [7.923, 1.244, 9.05], [8.606, 9.774, 6.037], [1.264, 3.498, 13.216], [2.841, 10.289, 11.246], [7.953, 6.652, 10.143], [7.054, 9.508, 6.48], [6.824, 6.45, 11.238], [8.226, 2.78, 9.368], [5.232, 6.979, 11.864], [3.577, 5.791, 7.412], [3.365, 0.322, 12.709], [9.646, 9.429, 8.345], [1.666, 3.479, 5.485], [8.9, 7.969, 10.351], [0.365, 2.667, 7.584], [-0.02, 5.333, 14.531], [1.882, 6.208, 11.196], [6.63, 6.561, 7.215], [2.725, 1.775, 7.107], [2.504, 6.864, 6.813], [7.392, 6.573, 8.66], [2.046, 2.763, 12.021], [1.08, 1.59, 11.425], [8.614, 4.119, 11.214], [6.426, 0.661, 8.788], [5.824, 0.408, 10.281], [7.879, 0.454, 13.49], [10.016, 9.482, 6.777], [9.395, 3.806, 5.713], [9.513, 3.006, 10.365], [9.057, 5.511, 10.498], [5.488, 8.435, 11.059], [0.58, 0.2, 6.594], [8.414, 4.298, 12.761], [1.262, 1.297, 7.597], [8.175, 3.65, 8.026], [7.003, 2.709, 5.786], [7.207, 3.534, 10.457], [4.462, 5.703, 11.022], [0.353, 3.848, 6.437], [1.536, 0.612, 9.025], [5.041, 6.431, 7.504], [3.361, 1.978, 12.633], [3.737, 4.37, 6.667], [2.232, 6.916, 12.636], [5.783, 1.675, 6.096], [3.136, 2.977, 6.102], [7.728, 10.662, 15.135], [4.432, 2.27, 5.368], [2.571, 10.249, 13.959], [7.929, 3.869, 6.439], [2.984, 5.296, 10.452], [1.446, 0.248, 10.575], [6.676, 9.743, 8.053], [6.801, 7.912, 6.31], [5.627, 1.62, 7.73], [6.175, 0.134, 5.654], [5.764, 6.589, 13.377], [0.434, 5.36, 7.054], [0.163, 8.031, 6.36], [10.205, 8.516, 9.558], [0.44, 9.476, 10.649], [9.477, 0.503, 13.272], [0.973, 7.781, 13.076], [0.928, 6.899, 7.266], [2.892, 5.455, 8.844], [7.207, 5.324, 6.328], [5.92, 9.883, 11.567], [1.452, 4.687, 14.421], [2.666, 3.747, 10.886], [2.54, 5.732, 13.757], [2.194, 10.639, 16.982], [1.61, 0.548, 22.26], [10.354, 8.653, 24.27], [2.177, 9.802, 18.919], [8.775, 9.71, 16.691], [3.357, 1.965, 22.744], [3.696, 1.127, 16.252], [10.393, 1.957, 20.506], [6.858, 0.595, 24.215], [9.468, 8.4, 15.341], [10.355, 7.213, 22.747], [7.087, 1.829, 13.295], [6.444, 3.246, 16.376], [10.216, 2.899, 18.448], [5.105, 8.328, 22.456], [6.744, 9.243, 16.977], [1.479, 0.677, 20.152], [4.861, 6.798, 18.351], [5.106, 9.801, 23.845], [8.617, 5.8, 22.261], [3.356, 0.596, 24.216], [8.603, 8.326, 22.459], [5.238, 0.491, 20.093], [3.369, 1.352, 20.547], [9.28, 3.869, 17.002], [6.852, 8.654, 24.273], [5.106, 3.079, 22.453], [6.858, 5.844, 24.216], [5.106, 4.551, 23.844], [1.615, 5.812, 20.144], [6.824, 7.148, 20.441], [10.359, 5.844, 24.22], [3.356, 5.846, 24.218], [3.357, 8.656, 24.271], [8.617, 0.548, 22.261], [1.608, 5.798, 22.261], [10.358, 0.594, 24.218], [9.001, 8.438, 20.213], [0.6, 4.478, 19.104], [8.606, 3.077, 22.458], [3.318, 7.2, 20.605], [1.433, 1.677, 18.291], [0.39, 10.492, 16.151], [1.606, 8.326, 22.46], [5.838, 4.305, 19.188], [3.287, 8.118, 18.638], [3.355, 7.216, 22.746], [6.854, 7.215, 22.747], [1.606, 9.801, 23.846], [4.953, 9.202, 19.222], [10.182, 9.976, 20.24], [3.024, 8.803, 16.734], [5.111, 0.552, 22.26], [10.358, 3.404, 24.268], [8.607, 9.8, 23.846], [6.854, 3.405, 24.269], [1.609, 3.076, 22.456], [1.609, 4.55, 23.845], [8.5, 1.025, 20.011], [3.358, 3.404, 24.27], [7.402, 9.764, 19.904], [4.98, 5.72, 20.164], [6.855, 1.967, 22.745], [10.424, 7.096, 20.638], [8.981, 0.82, 17.995], [8.61, 4.55, 23.845], [6.594, 7.923, 18.509], [6.766, 1.668, 20.732], [7.324, 4.174, 17.882], [10.358, 1.963, 22.744], [5.107, 5.801, 22.259], [3.284, 4.693, 20.052], [8.39, 3.016, 19.247], [1.937, 4.054, 15.79], [3.563, 3.455, 17.783], [8.872, 8.293, 18.232], [9.341, 2.868, 14.672], [5.889, 1.105, 16.43], [5.41, 1.423, 18.436], [8.774, 6.867, 13.302], [7.311, 9.783, 12.436], [10.269, 6.3, 16.985], [4.693, 8.325, 14.904], [3.67, 7.651, 12.492], [0.434, 9.63, 14.101], [1.813, 6.811, 18.449], [5.67, 3.82, 12.878], [7.418, 6.143, 17.667], [4.924, 10.388, 12.777]]}, "run_times": ["melt and quench of 2 cells with the learned potential PET-MAD, 64 runs (161 atoms): 1,948 to 7,378 s each on 4 vCPUs (AMD EPYC, Intel Xeon).", "r²SCAN relaxation in VASP, 126 runs (161 atoms): 1,208 to 7,001 s each on 16 vCPUs (AMD EPYC, Intel Xeon).", "HSE06 single point in VASP, 4 runs (161 atoms): 1,937 to 2,268 s each on 16 vCPUs (AMD EPYC)."]}